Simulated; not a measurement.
{"formula": "BiScSe3", "space_group": "R3m", "property": "electronic permittivity and Born charges", "method": {"name": "HSE06 perturbation theory, with the ions held, on the structure from r²SCAN+rVV10", "program": "dft", "known_error": "In our tests of HSE06 on 19 crystals without moments, the electronic permittivity was typically 2% from the measured one, and at worst 35% too low."}, "notes": ["Those differ slightly, which adds to the error of any difference between the runs, and can by itself fail a check.", "The indices and the reflectance, at normal incidence, hold well below the gap and above the vibrations, and the polarisability is by Clausius and Mossotti's relation. A single permittivity is a mean over directions, and the single index and the reflectance follow from the mean electronic permittivity. The principal indices are listed lowest first, and the birefringence is their spread.", "Tensors have x along a and y in the plane of a and b, and a Born tensor is that of the atom at its site's listed position, with a row for each direction of the field. An element's sites are numbered in the structure's order.", "The structure's stability wasn't tested in HSE06.", "The remaining notes are on the crystal's structure and ground state.", "Without spin–orbit coupling, the gap in r²SCAN+rVV10 of a compound of Pb, Bi or Po can be far wider than the real one, as it is in PbTe and Bi₂Te₃.", "With spin–orbit coupling a gap in r²SCAN+rVV10 is usually too narrow, so it needn't be nearer the real one than the gap without."], "caution": "Some of these results are doubtful; see the notes after them.", "structure": {"cell": {"a": 3.987, "c": 28.801}, "sites": [["Sc", "3a", 0, 0, 0], ["Bi", "3a", 0, 0, 0.2025], ["Se", "3a", 0, 0, 0.3784], ["Se", "3a", 0, 0, 0.6088], ["Se", "3a", 0, 0, 0.8137]], "relaxed_in": "r²SCAN+rVV10", "starting_structure": "a guess, made by putting other elements into a structure that a learned potential had relaxed, and scaling its cell"}, "values": {"electronic_permittivity": 9.94, "refractive_index": 3.15, "principal_refractive_indices": [2.786, 3.321, 3.321], "birefringence": 0.536, "reflectance_below_the_gap": 0.269, "electronic_polarisability_Å3_per_formula_unit": 23.6, "electronic_permittivity_tensor": [[11.0, 0, 0], [0, 11.0, 0], [0, 0, 7.76]], "born_charges_e": [{"site": "Sc", "mean": 3.75, "tensor": [[4.52, 0, 0], [0, 4.52, 0], [0, 0, 2.2]]}, {"site": "Bi", "mean": 4.3, "tensor": [[5.44, 0, 0], [0, 5.44, 0], [0, 0, 2.0]]}, {"site": "Se1", "mean": -2.65, "tensor": [[-3.03, 0, 0], [0, -3.03, 0], [0, 0, -1.87]]}, {"site": "Se2", "mean": -3.31, "tensor": [[-3.78, 0, 0], [0, -3.78, 0], [0, 0, -2.37]]}, {"site": "Se3", "mean": -2.09, "tensor": [[-3.15, 0, 0], [0, -3.15, 0], [0, 0, 0.03]]}]}, "ground_state": {"method": "r²SCAN+rVV10", "program": "dft", "energy_above_hull_meV_per_atom": 42, "magnetic_order": "none"}, "notes_on_the_results": {"notes": ["The field's k-mesh was a little too coarse. So HSE06's response is corrected by two thirds of the change that r²SCAN shows from that mesh to a converged one, since HSE06's electronic permittivity changed by about that share in our tests. Uncorrected, the mean electronic permittivity is 9.68.", "Where the gap without exact exchange is narrow or closed, as it is here, HSE06's electronic permittivity can be far off. In our test on PbS, as HSE06 relaxed it, it was 24% too low.", "Spin–orbit coupling more than halves the gap in r²SCAN+rVV10, so these values, which leave it out, may be far off."]}, "run_times": {"this_property": ["HSE06 single point (5 atoms, 100 k-points): 19 s on 16 vCPUs (AMD EPYC).", "HSE06 DFPT permittivity and Born charges with their ground state (5 atoms, 100 k-points): 17 min on 16 vCPUs (AMD EPYC).", "r²SCAN DFPT permittivity and Born charges with their ground state (5 atoms, 100 k-points): 2.0 min on 4 vCPUs (AMD EPYC).", "r²SCAN DFPT permittivity and Born charges with their ground state (5 atoms, 242 k-points, further k-points of its own for the field's response): 29 s on 16 vCPUs (AMD EPYC).", "Together these used 4.9 vCPU-hours."]}}